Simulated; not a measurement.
{"formula": "V2NiGe", "space_group": "P4/mmm", "property": "plasma frequency and Fermi velocity", "method": {"name": "r²SCAN", "program": "The DFT code and BoltzTraP2 26.3.1", "known_error": "In our tests on 28 metals, its plasma frequencies missed the measured ones by 13% in the median and were mostly too high, most of all in the magnets Fe and FeSn, at 1.7 and 2.6 times the measured."}, "notes": ["BoltzTraP2 interpolated the bands from 192 irreducible k-points. The sums over the Fermi surface are at 300 K, without spin–orbit coupling. The plasma frequency is Drude's, unscreened. All electrons are taken to have one mean free path λ, which isn't calculated. Correlations that make electrons heavier are left out.", "These are the figures of the magnetic order that is given, and can change much with that order.", "The remaining notes are on the crystal's structure and ground state.", "r²SCAN can give a metal moments that are too large, or that the real one lacks, and can choose the wrong order."], "values": {"plasma_frequency_eV": 3.96, "rms_fermi_velocity_1e5_m_per_s": 4.2, "resistivity_times_mean_free_path_1e-16_ohm_m2": 13.9, "lowest_plasma_frequency_eV": 2.73, "highest_plasma_frequency_eV": 4.46, "resistivity_times_mean_free_path_along_best_axis_1e-16_ohm_m2": 10.8, "resistivity_times_mean_free_path_along_worst_axis_1e-16_ohm_m2": 32.8}, "structure": {"cell": {"a": 3.573, "c": 4.003}, "sites": [["V", "2e", 0, 0.5, 0.5], ["Ni", "1a", 0, 0, 0], ["Ge", "1c", 0.5, 0.5, 0]], "relaxed_in": "r²SCAN", "starting_structure": "a calculated one from the Alexandria database"}, "ground_state": {"method": "r²SCAN", "program": "dft", "energy_above_hull_meV_per_atom": 16, "magnetic_order": "antiferromagnetic"}, "notes_on_the_results": {"notes": ["The plasma frequency is 4.46 eV in the ab plane and 2.73 along c, with a root mean square of 3.96. On their own k-mesh, these sums have 0.44 states per eV and atom at the Fermi level.", "The resistivity times λ is 10.8 × 10⁻¹⁶ Ω m² in the ab plane and 32.8 along c, with a harmonic mean of 13.9."]}, "run_times": {"this_property": ["r²SCAN single point with band energies, 3 runs (8 atoms, 2,028 k-points, spin-polarised): from 20 s (bands at 192 k-points) to 36 s (bands at 320 k-points) on 16 vCPUs (AMD EPYC), summing to 77 s.", "BoltzTraP2, band interpolation and Boltzmann transport, 2 runs (8 atoms, 12 bands): 6 s (75 irreducible k-points) and 7 s (192 irreducible k-points) on 4 vCPUs (AMD EPYC).", "Together these used 21 vCPU-minutes."]}}